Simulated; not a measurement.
{"formula": "Ir3Si", "space_group": "I4/mcm", "property": "Raman spectrum", "method": {"name": "harmonic modes at Γ, from force constants by perturbation theory in r²SCAN", "program": "The DFT code, with our own scripts for the modes and their symmetries", "known_error": "In our tests on 8 metals, half of 23 measured Raman lines were met within 2.1%, but three were 13 to 15% off."}, "notes": ["Only a few kinds of bond are examined in naming a mode's motion, so it may also stretch others.", "The lines' areas aren't calculated.", "The k-points can move a metal's low modes far: in our tests a denser mesh raised one by half in one metal, and made a large imaginary one real in another.", "The values leave out spin–orbit coupling."], "caution": "Some of these results are doubtful; see the notes after them.", "values": {"lines_allowed_by_symmetry": 7, "strongest_line_cm-1": null, "strongest_line_percent_of_area": null, "strongest_line_efficiency_1e-9_per_cm_per_sr": null, "total_efficiency_1e-9_per_cm_per_sr": null, "lines": [{"frequency_cm-1": 48, "symmetry": "Eg", "kinetic_energy_and_motion": "Ir 90%"}, {"frequency_cm-1": 123, "symmetry": "Eg", "kinetic_energy_and_motion": "Ir 82%, Si 18%"}, {"frequency_cm-1": 132, "symmetry": "B1g", "kinetic_energy_and_motion": "Ir 100%"}, {"frequency_cm-1": 168, "symmetry": "A1g", "kinetic_energy_and_motion": "Ir 100%"}, {"frequency_cm-1": 181, "symmetry": "B2g", "kinetic_energy_and_motion": "Ir 92%"}, {"frequency_cm-1": 266, "symmetry": "Eg", "kinetic_energy_and_motion": "Si 72%, Ir 28%; stretches Ir–Si"}, {"frequency_cm-1": 433, "symmetry": "B2g", "kinetic_energy_and_motion": "Si 92%; stretches Ir–Si"}], "optical_modes_by_where_symmetry_allows_them": {"Raman": "A1g + B1g + 2B2g + 3Eg", "infrared": "2A2u + 3Eu", "neither Raman nor infrared": "2A2g + B1u"}}, "structure": {"cell": {"a": 5.244, "c": 7.978}, "sites": [["Ir", "4a", 0, 0, 0.25], ["Ir", "8h", 0.184, 0.684, 0], ["Si", "4b", 0, 0.5, 0.25]], "relaxed_in": "r²SCAN", "starting_structure": "a calculated one from the Materials Project"}, "ground_state": {"method": "r²SCAN", "program": "dft", "energy_above_hull_meV_per_atom": 29, "magnetic_order": "none"}, "notes_on_the_results": {"notes": ["In r²SCAN the crystal has no gap, so any laser would be in resonance.", "A separate calculation of its harmonic spectrum, by frozen waves, found no imaginary mode at its own wavevectors."]}, "run_times": {"this_property": ["r²SCAN DFPT Γ-point phonons with their ground state (8 atoms, 800 k-points): 6.0 min on 16 vCPUs (AMD EPYC)."]}}